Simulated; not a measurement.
{"formula": "Sc3MgIn4", "space_group": "I4/mmm", "property": "surface energy and work function", "of": {"face": "(0 0 1)", "terminations": ["2 In, with Sc at 2.12 Å beneath it as cut", "ScMg, with 2 In at 2.17 Å beneath it as cut"]}, "method": {"name": "r²SCAN on a slab", "program": "dft", "known_error": "In our r²SCAN tests on four faces of Fe and Ni, work functions were 0.25 to 1.0 eV too low, and Fe's mean surface energy matched measurement; other magnets' are untested."}, "notes": ["The slab was started in the crystal's magnetic order, and no other was tried at the face.", "The surface stress is rough: in our test on one face of a metal, it went from 0.8 to 1.9 N/m with the mesh and the thickness.", "The moments are sizes, for each element's outermost atoms, however deep those lie. Each is within a sphere whose radius is about 0.4 of its atom's shortest bond, so a change in that bond at the face changes the value by that alone.", "The cut breaks 19.8 Mg–In (3.13 Å) and 19.8 Sc–In (3.13 Å) bonds per nm², for the two new faces together.", "The slab's two sides differ, so its energy and stress are their means, and any pair of numbers is in the order of the terminations.", "The slab is bare and stoichiometric. A learned potential (PET-OMat) chose its cut and starting positions, from which r²SCAN relaxed it, with its middle held. A reconstruction may have been missed, and no other thickness was tried.", "The remaining notes are on the crystal's structure and ground state.", "r²SCAN can give a metal moments that are too large, or that the real one lacks, and can choose the wrong order."], "caution": "The crystal's structure or ground state is in some doubt; see the notes after the results.", "values": {"mean_surface_energy_J_per_m2": 1.25, "work_function_eV": [4.04, 3.72], "mean_tensile_surface_stress_averaged_over_directions_N_per_m": 0.2, "outer_atoms_move_out_from_slab_middle_A": [{"In": -0.11}, {"Sc": -0.11, "Mg": -0.04}], "moment_within_spheres_of_topmost_atoms_μB": [{"Sc": 0.39}, {"Sc": 0.0}], "their_moment_within_spheres_in_the_crystal_μB": [{"Sc": 0.38}, {"Sc": 0.03}]}, "structure": {"cell": {"a": 4.494, "c": 17.522}, "sites": [["Sc", "2a", 0, 0, 0], ["Sc", "4e", 0, 0, 0.2453], ["Mg", "2b", 0, 0, 0.5], ["In", "8g", 0, 0.5, 0.1241]], "relaxed_in": "r²SCAN", "starting_structure": "a calculated one from the Alexandria database", "slab": {"atoms": 16, "thickness_A": 17.5, "surface_cell": {"a": 4.49, "b": 4.49, "gamma": 90.0}}}, "ground_state": {"method": "r²SCAN", "program": "dft", "energy_above_hull_meV_per_atom": 23, "magnetic_order": "ferromagnetic", "kind_of_order_is_decided_in_this_method": false}, "notes_on_the_results": {"notes": ["The remaining notes are on the crystal's structure and ground state.", "The magnetic order is undecided, since the lowest states are too close to rank with confidence."]}, "run_times": {"this_property": ["The learned potential PET-OMat, first guess at the structure, which DFT may not use (8 atoms): 7 s on 4 vCPUs (AMD EPYC).", "The learned potential PET-OMat, screening and relaxations of candidate slabs, 3 runs (at most 96 atoms): from 33 s (1 face) to 3.6 min (14 faces) on 16 vCPUs (AMD EPYC), summing to 5.0 min.", "r²SCAN relaxation in a fixed cell, 3 runs (spin-polarised, cell with vacuum, 5 steps): from 72 s (32 atoms, 36 k-points) to 5.0 min (48 atoms, 20 k-points) on 16 vCPUs, summing to 11 min.", "r²SCAN relaxation in a fixed cell (16 atoms, 81 k-points, spin-polarised, cell with vacuum, 4 steps): 2.2 min on 4 vCPUs (Intel Xeon Platinum 8488C).", "r²SCAN single point, 4 runs (spin-polarised): from 95 s (8 atoms, 1,170 k-points) to 8.4 min (48 atoms, 42 k-points, cell with vacuum) on 16 vCPUs (Intel Xeon), summing to 20 min.", "r²SCAN single point, 3 runs (spin-polarised): from 3.7 min (16 atoms, 169 k-points, cell with vacuum) to 4.5 min (8 atoms, 1,352 k-points) on 4 vCPUs (Intel Xeon), summing to 13 min.", "r²SCAN single point (16 atoms, 630 k-points, spin-polarised): 10 s on one H100 GPU.", "Together these used 10 vCPU-hours and 10 s of an H100.", "These runs were for 4 cuts of its faces together."]}}